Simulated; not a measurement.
{"formula": "V4SiSe4S4", "space_group": "F-43m", "property": "a calculation that gave no result", "of": {"calculation": "the electrons' response", "settings": {"functional": "hse06"}}, "method": {"name": "the electrons' response in HSE06, for the crystal as relaxed in r²SCAN", "program": "dft"}, "notes": ["The remaining notes are on the crystal's structure and ground state.", "r²SCAN can choose the wrong magnetic order, or give one to a crystal that really has none."], "caution": "The crystal's structure or ground state is in some doubt; see the notes after the results.", "structure": {"cell": {"a": 10.074}, "sites": [["V", "16e", 0.3971, 0.3971, 0.3971], ["Si", "4a", 0, 0, 0], ["Se", "16e", 0.1323, 0.1323, 0.1323], ["S", "16e", 0.6234, 0.6234, 0.6234]], "relaxed_in": "r²SCAN", "starting_structure": "a calculated one, made by putting other elements into a structure from the Materials Project or the Crystallography Open Database and relaxing it with the learned potential PET-OMat"}, "ground_state": {"method": "r²SCAN", "program": "dft", "energy_above_hull_meV_per_atom": 25, "magnetic_order": "antiferromagnetic", "kind_of_order_is_decided_in_this_method": false}, "notes_on_the_results": {"notes": ["The electrons, or their response, did not reach self-consistency.", "The remaining notes are on the crystal's structure and ground state.", "The magnetic order is undecided, since the states that were compared may fill their orbitals differently.", "In its magnetic order, a distortion strains the crystal by up to 0.9% and shifts atoms by up to 0.02 Å, which is averaged out in the structure that is given.", "Calculated moments can open a gap as narrow as this crystal's in one that is really a metal, as r²SCAN's do in TaSe₂, though a real gap may also be wider."]}, "run_times": {"this_calculation": ["HSE06 single point (26 atoms, 3×3×3 k-mesh, spin-polarised): 52 s on 16 vCPUs (AMD EPYC).", "HSE06 DFPT permittivity and Born charges with their ground state, stopped by an error, 2 runs (26 atoms, 3×3×3 k-mesh, spin-polarised): 16 to 24 min each on 32 vCPUs (Intel Xeon).", "Together these used 22 vCPU-hours."]}}